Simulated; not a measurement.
{"formula": "Nb3WMn4", "space_group": "Pmmm", "property": "orbital make-up of the electronic states", "method": {"name": "r²SCAN, with Löwdin's projections of the states", "program": "our DFT code", "known_error": "In our tests on 61 crystals, our DFT code and VASP agreed within 0.05 eV on a centre and 1 point on a share nine times in ten, but another choice of orbitals often changes a share by 10 to 60% of itself, and typically moves a centre by 0.1 eV, or by 0.3 for an early metal's d and 0.7 for a metal's p."}, "notes": ["Our DFT code projects the states on free atoms' orbitals, made orthogonal by Löwdin's method, and our own script averages over energy, so counts and shares are approximate.", "A shell's centre is the mean energy of the middle 80% of its filled states, over all its element's atoms, and its marks are the means around their 10% and 90% points. Its count includes its share of the bonds, so a formally empty shell has one too.", "Energies are from the Fermi level, and states are counted down to −12 eV, or −17 for Nb 4d and W 5d. A shell may have gaps between its marks, so its centre is a mean and needn't be a level. Weight in a distant band can pull a mark far out, and the centre too.", "Densities of states are of both spins, and are converged to about 5%, except beside narrow peaks and in dips. Those at the Fermi level are averaged over about 0.1 eV, so beside a steep edge they take in its tail.", "The rest of the states lies in shells that aren't named, such as most elements' outer s, or in no orbital, as between the atoms. Most metals' empty p shells aren't projected on, so their neighbours' counts and shares take in part of that weight.", "These states are calculated without spin–orbit coupling, which would split W 5d."], "values": {"filled_shells": {"Nb 4d": {"electrons_per_atom": 4.3, "centre_eV": -3.09, "lower_mark_eV": -4.8, "upper_mark_eV": -1.5}, "W 5d": {"electrons_per_atom": 4.9, "centre_eV": -3.48, "lower_mark_eV": -5.1, "upper_mark_eV": -1.6}, "Mn 3d": {"electrons_per_atom": 5.9, "centre_eV": -2.28, "lower_mark_eV": -4.1, "upper_mark_eV": -1.0}}, "states_at_the_fermi_level_per_eV_per_atom": 0.38, "mean_states_per_eV_per_atom_in_ranges_from_the_fermi_level": {"−1.5 to 0 eV": 0.64, "−0.3 to 0 eV": 0.33, "0 to 0.3 eV": 0.52, "0 to 1.5 eV": 1.59}, "shares_at_the_fermi_level_percent": {"Mn 3d": 49, "Nb 4d": 27, "W 5d": 14, "the rest": 11}, "states_at_the_fermi_level_per_eV_per_atom_of_its_element": {"Nb 4d": 0.27, "W 5d": 0.42, "Mn 3d": 0.37}}, "structure": {"cell": {"a": 3.029, "b": 4.289, "c": 8.584}, "sites": [["Nb", "1a", 0, 0, 0], ["Nb", "2r", 0, 0.5, 0.2516], ["W", "1c", 0, 0, 0.5], ["Mn", "1f", 0.5, 0.5, 0], ["Mn", "1h", 0.5, 0.5, 0.5], ["Mn", "2s", 0.5, 0, 0.2568]], "relaxed_in": "r²SCAN", "starting_structure": "a calculated one from the Alexandria database"}, "ground_state": {"method": "r²SCAN", "program": "our DFT code", "energy_above_hull_meV_per_atom": 127, "magnetic_order": "none"}, "notes_on_the_results": {"notes": ["Within 1.5 eV of the Fermi level the density of states, per eV and atom and averaged over about 0.1 eV, is highest (2.65) at +0.80 eV. Within 1.5 eV of the Fermi level it is lowest (0.30) at −0.40 eV."]}, "run_times": {"this_property": ["Our DFT code, r²SCAN single point with density of states (8 atoms, 384 k-points, 2,640-point k-mesh for the density of states): 24 s on 16 vCPUs (AMD EPYC)."]}}